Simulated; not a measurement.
{"formula": "BaGeF6", "space_group": "R-3m", "property": "point defect", "of": {"defect": "interstitial Ba"}, "method": {"name": "r²SCAN supercell at one k-point, searched from several starting structures in PBEsol, corrected for its size, and set against HSE06's band edges", "program": "VASP 6.6.1, with our DFT code for the band edges and the permittivity, and pydefect 0.10.1 for the correction", "known_error": "This sort of defect wasn't checked systematically, but donors' levels deeper than 0.1 eV were 0.4 eV from measured ones on average, and anion vacancies' 0.6 eV; formation energies were 0.5 eV off for Schottky and Frenkel pairs, nearly all in halides, and a like calculation of neutral oxygen vacancies was 0.8 eV off."}, "notes": ["Charges from +2 to 0 were calculated, in a supercell of 64 atoms whose images lie 9.7 Å apart. There, at one mean-value k-point, away from Γ, VASP relaxed five defect structures with PBEsol, and then, with r²SCAN, the best at each charge that the defect held. A relaxation stops, often at its first step in the second functional, once it is predicted to gain under 4 meV more in the first or 8 meV in the second, and that gain is counted. One that runs out of steps may have up to 50 meV left. The size correction (after Kumagai and Oba) uses a static permittivity of 7.4 to 7.7 by axis.", "Only its likeliest places were calculated, so a lower one may have been missed. Only the nearest neighbours are listed, so longer bonds may be left out.", "The remaining notes are on the crystal's structure and ground state.", "The gap of a halide in r²SCAN is typically 25 to 35% too narrow, by our tests."], "caution": "Some of these results are doubtful; see the notes after them.", "values": {"stable_charges": null, "transition_levels": null, "formation_energy_with_fermi_level_at_valence_band_top_eV": null, "formation_energy_with_fermi_level_in_mid_gap_eV": null}, "structure": {"cell": {"a": 7.341, "c": 7.107}, "sites": [["Ba", "3a", 0, 0, 0], ["Ge", "3b", 0, 0, 0.5], ["F", "18h", 0.1137, 0.8863, 0.6515]], "relaxed_in": "r²SCAN", "starting_structure": "a measured one from the Crystallography Open Database"}, "ground_state": {"method": "r²SCAN", "program": "our DFT code", "energy_above_hull_meV_per_atom": 0, "magnetic_order": "none"}, "notes_on_the_results": {"notes": ["The band edges are HSE06's, by our DFT code, 8.6 eV apart. Aligned by the mean electrostatic potential, HSE06's valence-band top lies 1.14 eV below r²SCAN's, and its conduction-band bottom 0.42 eV above r²SCAN's, whose gap is 7.00 eV with the supercell's settings. Unless it is said below, a deep level stays put while those edges move, so its depth changes by that edge's shift.", "The defect's levels aren't settled, since at a charge of +2 and 0 the whole cell rearranged. Started from the same rearrangement, the perfect supercell gains nothing that matters in PBEsol, so the rearrangement is the defect's own, and reaches too far for this cell.", "The study goes on without counting those runs of the defect, so none of the numbers below is settled. That leaves no calculated state at a charge of +2, though one there may be stable. It may lie far lower, so any formation energy below may be far too high, and any charge beyond those that were calculated is a guess. As the Fermi level rises through the gap, the defect's charge goes from +1 to 0. (+1/0) lies 4.85 eV above the valence-band top and 3.71 eV below the conduction-band bottom.", "At a charge of +1, with one unpaired electron and 48% of the atoms' spin on one Ge, it has 8 F at 2.41 to 2.68 Å and 1 Ge at 2.87 Å, and one F atom has moved 1.1 Å away from it. At a charge of 0, it has 6 F at 2.34 to 2.84 Å and 1 Ge at 2.83 Å, and 4 F atoms have moved 0.6 to 0.8 Å away from it.", "Formation energy, not settled: 6.47 eV with the Fermi level in mid-gap (2.19 eV at the valence-band top and 7.04 eV at the conduction-band bottom), under the conditions of growth that favour the defect most, with a chemical potential, counted from the element at 0 K, of −5.34 eV for Ba, in equilibrium with elemental Ge and solid BaF₂ from the Materials Project. Under the conditions that favour it least, it costs 6.78 eV more.", "At a charge of 0 the defect can capture a hole from the valence-band top, which frees 4.85 eV. Its luminescence isn't settled, since its levels aren't, so these numbers are only for information. The atoms then move, by 10.6 amu^½ Å in mass-weighted distance, and give 2.01 eV to phonons, so the emission peaks at 2.85 eV. Of that relaxation, 0.62 eV is the correction for the cell's size, mostly for the ions' polarisation beyond it. The motion and its forces are only those within the cell. By the forces that set off that motion, the phonons' mean energy is 44 meV, and so the Huang–Rhys factor is 45. That makes the band 0.70 eV wide at half its height in the cold, and 0.84 eV at 300 K. The two states' parabolas cross 1.0 eV up, which is the classical barrier to capture without light. Any error in HSE06's gap passes into these energies.", "At a charge of +2 and 0 at least one starting structure didn't settle, or rearranged the whole cell, and is left out. No run was made at a negative charge, since the search stops where PBEsol shows no level of the defect's own for more electrons, so such a state isn't ruled out.", "These further numbers aren't settled. States at a charge of +2 and 0 aren't counted, since the whole cell rearranged. If they are counted, then by r²SCAN's own states, at +2, +1 and 0, (+2/0) lies 3.20 eV below the conduction-band bottom. The formation energy in mid-gap is then 3.76 eV, under the conditions of growth that favour the defect most."]}, "run_times": {"this_property": ["Our DFT code, r²SCAN single point (8 atoms, 100 k-points): 8 s on 4 vCPUs (AMD EPYC).", "Our DFT code, HSE06 single point (8 atoms, 54 k-points): 12 s on 16 vCPUs (AMD EPYC).", "Our DFT code, r²SCAN single point with band energies (8 atoms, 160 k-points, bands at 4 k-points): 9 s on 4 vCPUs (AMD EPYC).", "Our DFT code, r²SCAN DFPT Γ-point phonons, permittivity and Born charges with their ground state (8 atoms, 100 k-points, further k-points of its own for the field's response): 12 s on 16 vCPUs (AMD EPYC).", "pydefect, finite-size charge corrections, 7 runs: 2 to 3 s each on 4 vCPUs (AMD EPYC), summing to 17 s.", "Its runs, timed or not, include those on the perfect crystal, and any on an element, but not those behind its hull of competing phases."]}}